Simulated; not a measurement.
{"formula": "La3CuAg3", "space_group": "Imm2", "property": "magnetic ground state among collinear orders", "method": {"name": "r²SCAN", "program": "dft", "known_error": "On metals with no moment on V to Ni or in an f shell in our tests, it told rightly whether a magnet has a net moment or is an antiferromagnet in 4 of 7, gave moments to 7 of 18 that have no magnetic order, and made weak magnets' moments several times too large. Its competing phases and elements may have used any of our builds. Put on one zero, their energies agreed within 0.13 meV per atom in nine of ten, but about one magnetic run in fifty ended in another state."}, "notes": ["The moments are spins alone, and a site's is that within a sphere whose radius is about 0.4 of its atom's shortest bond.", "A label such as La1 counts that element's sites, in the structure's order."], "caution": "Some of these results are doubtful; see the notes after them.", "structure": {"cell": {"a": 3.923, "b": 4.662, "c": 20.085}, "sites": [["La", "2a", 0, 0, 0], ["La", "2a", 0, 0, 0.3722], ["La", "2b", 0, 0.5, 0.1788], ["Cu", "2b", 0, 0.5, 0.6159], ["Ag", "2a", 0, 0, 0.5486], ["Ag", "2a", 0, 0, 0.8228], ["Ag", "2b", 0, 0.5, 0.744]], "relaxed_in": "r²SCAN", "starting_structure": "a calculated one from the Alexandria database"}, "values": {"magnetic_order": "ferromagnetic", "kind_of_order_is_decided_in_this_method": false, "net_moment_μB_per_formula_unit": 0.63, "magnetisation_T": 0.04, "site_moments_μB": {"La1": 0.11, "La2": 0.14}, "spin_polarisation_at_fermi_level_percent": -13, "list_of_orders": [{"order": "parallel spins", "energy_meV_per_magnetic_atom": 0}, {"order": "no moments", "energy_meV_per_magnetic_atom": 22}]}, "ground_state": {"method": "r²SCAN", "program": "dft", "energy_above_hull_meV_per_atom": 24}, "notes_on_the_results": {"notes": ["By their coarse meshes of k-points, the list's energies can be several meV off.", "The polarisation is averaged over about 0.1 eV, and is negative since it favours the minority spin.", "The magnetic order is undecided, since a rougher run with opposed spins, which are slight within the atomic spheres, ended near or below parallel spins and wasn't followed up. The values are for the lowest of the other states. DFT often gives a metal weak moments that the real one lacks, so this one's may not be real.", "No state is clearly lower than this one, of those found from seven collinear starts. The list's distances and energies, per magnetic atom, are from rougher runs with fewer k-points, on the structure relaxed from parallel spins. With the two compared states relaxed and with the full k-points, the best other state lies 12.6 meV per magnetic atom higher. One rougher run, whose opposed spins are slight within the atomic spheres, ended level with parallel spins, and isn't counted among the other states. So parallel spins may lead by less or not at all. The atoms that count as magnetic here are 2/3 of the La."]}}